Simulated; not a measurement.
{"formula": "LiV3OF11", "space_group": "P2_1", "property": "orbital make-up of the electronic states", "method": {"name": "r²SCAN+U+rVV10 (U = 1 eV on V), with Löwdin's projections of the states", "program": "our DFT code", "known_error": "In our tests on eleven compounds of Cr to Ni, VASP's U, which acts on other orbitals than our DFT code's, gave the d states 1 to 9 points more of the valence edge, in one made the lowest empty state another band's, and moved the d states' centre up by up to 0.4 eV and the anion's p down by up to 0.6 in the five where those were compared, while another choice of orbitals often changes a share by 10 to 60% of itself."}, "notes": ["Our DFT code projects the states on free atoms' orbitals, made orthogonal by Löwdin's method, and our own script averages over energy, so counts and shares are approximate.", "A shell's centre is the mean energy of the middle 80% of its filled states, over all its element's atoms, and its marks are the means around their 10% and 90% points. Its count includes its share of the bonds, so a formally empty shell has one too.", "What a shell has below the lowest energy that is counted, as in the 2s bands of N, O and F, is left out, so its count can be short.", "Energies are from the valence-band top, and states are counted down to −12 eV. A shell may have gaps between its marks, so its centre is a mean and needn't be a level. Weight in a distant band can pull a mark far out, and the centre too.", "The U lowers the filled states of the shell that it acts on and raises the empty ones, so these figures depend on its size.", "The shares of the highest filled and the lowest empty state are means over any states that are degenerate with them. Those within 0.3 eV can differ, since a flatter band nearby can outweigh that state.", "The rest of the states lies in shells that aren't named, such as most elements' outer s, or in no orbital, as between the atoms. Most metals' empty p shells aren't projected on, so their neighbours' counts and shares take in part of that weight.", "The remaining notes are on the crystal's structure and ground state.", "In our tests on five chlorides and bromides, the gap in r²SCAN with a U was up to 1.5 eV too narrow. We have tested no fluoride, whose gap may be several eV too narrow.", "r²SCAN+U+rVV10 can choose the wrong magnetic order, or give one to a crystal that really has none.", "A U can give moments to a compound with one d electron that really has none, as it does the metal SrVO₃, and VO₂, whose ions really pair."], "caution": "The crystal's structure or ground state is in some doubt; see the notes after the results.", "structure": {"cell": {"a": 5.307, "b": 4.958, "c": 14.49, "beta": 98.65}, "sites": [["Li", "2a", 0.214, 0, 0.5114], ["V", "2a", 0.0516, 0.2304, 0.6878], ["V", "2a", 0.2497, 0.6999, 0.9998], ["V", "2a", 0.4231, 0.2032, 0.3161], ["O", "2a", 0.1264, 0.0043, 0.2965], ["F", "2a", 0.0485, 0.3035, 0.5562], ["F", "2a", 0.0671, 0.3888, 1.0346], ["F", "2a", 0.1114, 0.0537, 0.7931], ["F", "2a", 0.2284, 0.571, 0.888], ["F", "2a", 0.2437, 0.5094, 0.3549], ["F", "2a", 0.2593, 0.907, 0.6409], ["F", "2a", 0.2697, 0.8258, 0.1121], ["F", "2a", 0.4133, 0.344, 0.2081], ["F", "2a", 0.3851, 0.4009, 0.7131], ["F", "2a", 0.4336, 0.01, -0.0339], ["F", "2a", 0.4665, 0.1087, 0.4406]], "relaxed_in": "r²SCAN+U+rVV10 (U = 1 eV on V)", "starting_structure": "a calculated one from the Materials Project"}, "values": {"filled_shells": {"V 3d": {"electrons_per_atom": 2.7, "centre_eV": -4.46, "lower_mark_eV": -6.8, "upper_mark_eV": -0.6}, "O 2p": {"electrons_per_atom": 4.7, "centre_eV": -3.93, "lower_mark_eV": -6.0, "upper_mark_eV": -2.6}, "F 2p": {"electrons_per_atom": 5.5, "centre_eV": -4.77, "lower_mark_eV": -6.6, "upper_mark_eV": -3.4}}, "shares_within_0.3_eV_of_the_valence_band_top_percent": {"V 3d": 71, "F 2p": 22, "O 2p": 5, "the rest": 2}, "shares_within_0.3_eV_of_the_conduction_band_bottom_percent": {"V 3d": 78, "F 2p": 20, "the rest": 2}, "shares_of_the_highest_filled_state_percent": {"V 3d": 70, "F 2p": 23, "O 2p": 6, "the rest": 2}, "shares_of_the_lowest_empty_state_percent": {"V 3d": 81, "F 2p": 16, "O 2p": 1, "the rest": 2}}, "ground_state": {"method": "r²SCAN+U+rVV10", "program": "our DFT code", "energy_above_hull_meV_per_atom": 32, "magnetic_order": "antiferromagnetic", "kind_of_order_is_decided_in_this_method": false}, "notes_on_the_results": {"notes": ["The remaining notes are on the crystal's structure and ground state.", "The crystal's relaxation moved far from the starting structure.", "The magnetic order is undecided, since the lowest states are too close to rank with confidence.", "The electrons with a U may settle in several states, and this is the lowest that a search found in this cell."]}, "run_times": {"this_property": ["Our DFT code, r²SCAN+U+rVV10 single point with density of states (32 atoms, 108 k-points, 484-point k-mesh for the density of states, spin-polarised): 15 min on 16 vCPUs (Intel Xeon)."]}}